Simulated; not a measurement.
{"formula": "SrSnO3", "space_group": "Pnma", "property": "electronic permittivity and Born charges", "method": {"name": "HSE06 perturbation theory, with the ions held, on the structure from r²SCAN", "program": "dft", "known_error": "In our tests of HSE06 on 19 crystals without moments, the electronic permittivity was typically 2% from the measured one, and at worst 35% too low."}, "notes": ["The indices and the reflectance, at normal incidence, hold well below the gap and above the vibrations, and the polarisability is by Clausius and Mossotti's relation. A single permittivity is a mean over directions, and the single index and the reflectance follow from the mean electronic permittivity. The principal indices are listed lowest first, and the birefringence is their spread.", "Tensors have x along a and y in the plane of a and b, and a Born tensor is that of the atom at its site's listed position, with a row for each direction of the field. An element's sites are numbered in the structure's order.", "The structure's stability wasn't tested in HSE06.", "The values leave out spin–orbit coupling.", "The remaining notes are on the crystal's structure and ground state.", "The gap in r²SCAN is typically 20 to 30% too narrow, by our tests."], "structure": {"cell": {"a": 5.73, "b": 8.09, "c": 5.72}, "sites": [["Sr", "4c", 0.0272, 0.25, 0.4945], ["Sn", "4a", 0, 0, 0], ["O", "4c", 0.4863, 0.25, 0.5671], ["O", "8d", 0.217, 0.5353, 0.7166]], "relaxed_in": "r²SCAN", "starting_structure": "a measured one from the Crystallography Open Database"}, "values": {"electronic_permittivity": 3.81, "refractive_index": 1.95, "principal_refractive_indices": [1.949, 1.949, 1.957], "birefringence": 0.008, "reflectance_below_the_gap": 0.104, "electronic_polarisability_Å3_per_formula_unit": 7.65, "electronic_permittivity_tensor": [[3.8, 0, 0], [0, 3.8, 0], [0, 0, 3.83]], "born_charges_e": [{"site": "Sr", "mean": 2.51, "tensor": [[2.49, 0, 0.12], [0, 2.48, 0], [0.11, 0, 2.56]]}, {"site": "Sn", "mean": 4.34, "tensor": [[4.34, -0.03, -0.16], [-0.07, 4.35, -0.24], [0.19, 0.31, 4.35]]}, {"site": "O1", "mean": -2.28, "tensor": [[-1.78, 0, -0.06], [0, -3.15, 0], [-0.03, 0, -1.92]]}, {"site": "O2", "mean": -2.28, "tensor": [[-2.52, 0.05, 0.66], [0.05, -1.84, 0], [0.64, -0.01, -2.49]]}]}, "ground_state": {"method": "r²SCAN", "program": "dft", "energy_above_hull_meV_per_atom": 0, "magnetic_order": "none"}, "notes_on_the_results": {"notes": ["The field's k-mesh was a little too coarse. So the response is corrected by two thirds of the change that r²SCAN shows from that mesh to a converged one, since HSE06's electronic permittivity changed by about that share in our tests. Uncorrected, its mean is 3.80."]}, "run_times": {"this_property": ["HSE06 single point (20 atoms, 3×3×3 k-mesh): 28 s on 16 vCPUs (AMD EPYC).", "HSE06 DFPT permittivity and Born charges with their ground state (20 atoms, 3×3×3 k-mesh): 7.8 min on 16 vCPUs (AMD EPYC).", "r²SCAN DFPT permittivity and Born charges with their ground state, 2 runs (20 atoms): 43 s (3×3×3 k-mesh) and 1.7 min (72 k-points, 288-point k-mesh for the field's response in a reduced basis) on 16 vCPUs (AMD EPYC).", "Together these used 2.8 vCPU-hours."]}}